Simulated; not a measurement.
{"formula": "VRuAs", "space_group": "F-43m", "property": "point defect", "of": {"defect": "S on As's site"}, "method": {"name": "r²SCAN supercell at one k-point, searched from several starting structures in PBEsol, corrected for its size, and set against HSE06's band edges", "program": "VASP 6.6.1, with our DFT code for the band edges and the permittivity, and pydefect 0.10.1 for the correction"}, "notes": ["Charges from +1 to −1 were calculated, in a supercell of 48 atoms whose images lie 10.0 Å apart. There, at one mean-value k-point, away from Γ, VASP relaxed eleven defect structures with PBEsol, and then, with r²SCAN, the best at each charge that the defect held. A relaxation stops, often at its first step in the second functional, once it is predicted to gain under 4 meV more in the first or 8 meV in the second, and that gain is counted. One that runs out of steps may have up to 50 meV left. The size correction (after Kumagai and Oba) uses a static permittivity of 45.", "Only the nearest neighbours are listed, so longer bonds may be left out."], "caution": "Some of these results are doubtful; see the notes after them.", "structure": {"cell": {"a": 5.75}, "sites": [["V", "4a", 0, 0, 0], ["Ru", "4c", 0.25, 0.25, 0.25], ["As", "4b", 0.5, 0.5, 0.5]], "relaxed_in": "r²SCAN", "starting_structure": "a calculated one from the Open Quantum Materials Database"}, "values": {"host_band_gap_eV": 1.16, "stable_charges": [1, 0], "further_charges_may_be_stable": true, "transition_levels": [{"charges": "+1/0", "above_valence_band_eV": 1.16, "below_conduction_band_eV": 0.01, "kind": "shallow donor"}], "formation_energy_with_fermi_level_at_valence_band_top_eV": {"+1": 0.99, "0": 2.15}, "formation_energy_with_fermi_level_in_mid_gap_eV": 1.58, "growth_for_these_energies": {"favours_the_defect": "most", "chemical_potentials_from_elements_at_0_K_eV": {"S": -1.96, "As": -0.64}, "in_equilibrium_with": ["solid RuAs₂ from the Materials Project", "solid V₂Ru₅As (structure by analogy)", "solid VS from the Materials Project"]}}, "ground_state": {"method": "r²SCAN", "program": "our DFT code", "energy_above_hull_meV_per_atom": 0, "magnetic_order": "none"}, "notes_on_the_results": {"notes": ["Aligned by the mean electrostatic potential, HSE06's valence-band top lies 0.29 eV below r²SCAN's, and its conduction-band bottom 0.45 eV above r²SCAN's, whose gap is 0.43 eV with the supercell's settings. Unless it is said below, a deep level stays put while those edges move, so its depth changes by that edge's shift.", "The level (+1/0) is shallow: no deeper state of its electron was found by a search that began in PBEsol, and a hydrogen-like model with a calculated band mass of 0.67 free-electron masses binds it by under 0.01 eV.", "At a charge of +1, it has 4 Ru at 2.41 Å and 6 V at 2.88 Å, where As had 4 Ru at 2.49 Å and 6 V at 2.87 Å.", "This method can miss carriers that trap themselves on low-spin Co in its oxides, so it may miss one on Ru here, and a shallow level may in truth be deep. At a charge of −1 the extra electrons spread widely from each of the search's usual starting structures that settled in PBEsol, whose conduction band lies too low. So four distorted starting structures were relaxed again at a k-point where that band lies 0.29 eV higher. None gave a settled structure with those electrons localised in the gap. A DX centre isn't ruled out.", "The remaining notes are on the crystal's structure and ground state.", "Learned potentials relaxed some other structures of this formula and put them higher, and DFT didn't calculate them, so one may still be lower.", "In r²SCAN, a gap as narrow as this crystal's is often half the real one, or less."], "on_the_method": {"known_error": "Twenty donors' levels were 0.15 eV from measured ones on average, but the seven deeper than 0.1 eV were 0.4 off and the worst 1.4; formation energies were 0.5 eV off for Schottky and Frenkel pairs, nearly all in halides, and a like calculation of neutral oxygen vacancies was 0.8 eV off."}}, "run_times": {"this_property": ["Our DFT code, r²SCAN single point (3 atoms, 6×6×6 k-mesh): 5 s on 4 vCPUs (AMD EPYC).", "Our DFT code, HSE06 single point with band energies (3 atoms, 7×7×7 k-mesh, bands at 7 k-points): 45 s on 16 vCPUs (AMD EPYC).", "Our DFT code, r²SCAN single point with band energies (3 atoms, 7×7×7 k-mesh, bands at 4 k-points): 5 s on 4 vCPUs (AMD EPYC).", "Our DFT code, r²SCAN DFPT Γ-point phonons, permittivity and Born charges with their ground state (3 atoms, 8×8×8 k-mesh, further k-points of its own for the field's response): 19 s on 4 vCPUs (AMD EPYC).", "pydefect, finite-size charge corrections, 9 runs: 2 to 3 s each on 4 vCPUs (AMD EPYC), summing to 24 s.", "Its runs, timed or not, include those on the perfect crystal, and any on an element, but not those behind its hull of competing phases."]}}